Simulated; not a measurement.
{"formula": "C8H8Cu3Na2O16", "space_group": "P-1", "property": "effective masses", "method": {"name": "r²SCAN+rVV10 without spin–orbit coupling or phonons, as the bare bands' conductivity masses, averaged over each edge's carriers at 300 K", "program": "The DFT code and BoltzTraP2 26.3.1"}, "notes": ["A carrier's mass is the harmonic mean over directions.", "The distance to the next band is the least at one k-point, among the states within 0.1 eV of the edge.", "The moments are held in their order, which a real crystal may have lost at 300 K. Another order, even of nearly the same energy, can halve or double a heavy mass.", "Values are capped at 50 mₑ. A heavier mass is only rough, and the interpolation's noise can make it far too light.", "The remaining notes are on the crystal's structure and ground state.", "r²SCAN binds monovalent Cu in oxides too weakly against divalent Cu and the metal, by about 0.1 eV for each Cu atom in our test against measurement. So it makes Cu₂O unstable against CuO and Cu, though the real one is stable.", "Without a U, the gap in r²SCAN+rVV10 of a compound with moments on an open d shell can be several times too narrow.", "r²SCAN+rVV10 can choose the wrong magnetic order, or give one to a crystal that really has none."], "caution": "Some of these results are doubtful; see the notes after them.", "structure": {"cell": {"a": 7.544, "b": 7.502, "c": 8.651, "alpha": 112.08, "beta": 107.71, "gamma": 99.26}, "sites": [["Na", "2i", 0.4485, 0.2225, 0.4754], ["Cu", "1a", 0, 0, 0], ["Cu", "2i", 0.1146, 0.4643, 0.4198], ["H", "2i", 0.1702, 0.684, 0.049], ["H", "2i", 0.1827, 0.2335, 0.7556], ["H", "2i", 0.361, 0.9804, 0.8503], ["H", "2i", 0.435, 0.4593, 0.1314], ["C", "2i", 0.1282, 0.3144, 0.6779], ["C", "2i", 0.2529, 0.8331, 0.7473], ["C", "2i", 0.2647, 0.8286, 0.1692], ["C", "2i", 0.3217, 0.3732, 0.1554], ["O", "2i", -0.0006, 0.3904, 0.7108], ["O", "2i", 0.0945, 0.7881, 0.7649], ["O", "2i", 0.1918, 0.224, 0.0153], ["O", "2i", 0.2015, 0.3228, 0.5666], ["O", "2i", 0.2077, 0.9839, 0.1866], ["O", "2i", 0.2986, 0.7269, 0.6233], ["O", "2i", 0.3362, 0.4343, 0.3161], ["O", "2i", 0.4195, 0.837, 0.28]], "relaxed_in": "r²SCAN+rVV10", "starting_structure": "a measured one from the Crystallography Open Database"}, "values": {"electron_mass_mₑ": "over 50", "electron_masses_by_direction_mₑ": {"at 24° from [111]": 26, "at 22° from [1−10]": "over 50", "at 10° from [11−1]": "over 50"}, "electron_density_of_states_mass_mₑ": 16, "effective_density_of_conduction_states_at_300_K_per_cm3": 1.6e+21, "distance_to_the_next_conduction_band_of_its_spin_eV": 0.0, "hole_mass_mₑ": "over 50", "hole_masses_by_direction_mₑ": {"at 9° from [110]": "over 50", "at 9° from [1−10]": "over 50", "at 3° from the normal to the ab plane": "over 50"}, "hole_density_of_states_mass_mₑ": 15, "effective_density_of_valence_states_at_300_K_per_cm3": 1.5e+21, "distance_to_the_next_valence_band_of_its_spin_eV": 0.05}, "ground_state": {"method": "r²SCAN+rVV10", "program": "dft", "energy_above_hull_meV_per_atom": 156, "magnetic_order": "antiferromagnetic"}, "notes_on_the_results": {"notes": ["Electrons: 25.7 mₑ at 24° from [111], 99 at 22° from [1−10] and 260 at 10° from [11−1], with a harmonic mean of 57. Their density-of-states mass, with all bands and valleys, is 16.0 mₑ. At the edge's own wavevector, the next band of its spin lies 0.03 eV higher. Among the states within 0.1 eV of the edge, that vertical distance falls to zero.", "Holes: 52 mₑ at 9° from [110], 130 at 9° from [1−10] and 440 at 3° from the normal to the ab plane, with a harmonic mean of 100. Their density-of-states mass, with all bands and valleys, is 15.4 mₑ. At the edge's own wavevector, the next band of its spin lies 0.08 eV lower. Among the states within 0.1 eV of the edge, that vertical distance falls to about 0.05 eV.", "The gap of these bands, 1.22 eV, is well under HSE06's, 3.49, but HSE06 can overstate the gaps of such compounds, so either may be the nearer.", "The magnetic cell is twice as large as the crystal's primitive cell. That folds the bands, so the next band can be the same one, brought from another wavevector.", "A check of the slopes at some points suggests that the interpolation makes the electrons about 9% too heavy.", "The remaining notes are on the crystal's structure and ground state.", "Its volume ends 6% smaller than in the measured structure from which it began."], "on_the_method": {"known_error": "We have no test on magnets or on bands as narrow as its electrons' and holes', whose masses depend strongly on the functional, and whose real carriers often hop as small polarons."}}, "run_times": {"this_property": ["r²SCAN+rVV10 single point with band energies, 7 runs (74 atoms, 60 k-points, spin-polarised): from 93 s (bands at 1 k-point) to 4.8 min (bands at 160 k-points) on 16 vCPUs (AMD EPYC), summing to 24 min.", "BoltzTraP2, band interpolation and Boltzmann transport (74 atoms, 12 bands, 42 irreducible k-points): 4 s on 4 vCPUs (AMD EPYC).", "Together these used 6.4 vCPU-hours."]}}